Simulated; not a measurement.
{"formula": "SmMn(SeO3)2Cl", "space_group": "P-1", "property": "band gap", "method": {"name": "HSE06, without phonons or spin–orbit coupling", "program": "our DFT code", "known_error": "We have no test on such salts of divalent manganese, and in our tests on ten ionic halides without moments, to which it gave 4 to 6 eV, HSE06 was 1.1 to 2.6 eV narrower than the measured band gap."}, "notes": ["The least direct gap is taken within one spin.", "HSE06's band edges were sought on its k-mesh, at points where the ground state's bands lie at or near their edges, and where its own levels pointed to a narrower gap. So a place that symmetry doesn't fix is usually taken from those bands, and is only rough.", "Real 4f levels can lie within the gap, and absorb light below it.", "Excitations within a partly filled d shell can absorb light far below this gap.", "Coordinates of k are in the reciprocal axes of the conventional cell.", "The remaining notes are on the crystal's structure and ground state.", "Sm is calculated as trivalent, with its 4f electrons held in the core, so their moment and levels are left out. Its PAW file is pslibrary's, regenerated with an added f projector that was set by agreement with VASP.", "Sm's empty 4f level may really lie below the conduction band, and narrow the gap.", "r²SCAN+U can choose the wrong magnetic order, or give one to a crystal that really has none."], "caution": "The crystal's structure or ground state is in some doubt; see the notes after the results.", "structure": {"cell": {"a": 7.019, "b": 7.245, "c": 8.055, "alpha": 86.63, "beta": 71.8, "gamma": 64.28}, "sites": [["Sm", "2i", 0.1812, 0.1693, 0.4682], ["Mn", "2i", 0.1962, 0.0962, 0.9793], ["Se", "2i", 0.1796, 0.5249, 0.1827], ["Se", "2i", 0.2967, 0.7389, 0.6825], ["Cl", "2i", 0.4355, 0.851, 0.169], ["O", "2i", 0.0825, 0.2762, 0.7772], ["O", "2i", 0.0916, 0.8938, 0.5997], ["O", "2i", 0.125, 0.3156, 0.1863], ["O", "2i", 0.1727, 0.8292, 0.8987], ["O", "2i", 0.1834, 0.5234, 0.3933], ["O", "2i", 0.4469, 0.8773, 0.6136]], "relaxed_in": "r²SCAN+U (U = 1.7 eV on Mn)", "starting_structure": "a measured one from the Crystallography Open Database"}, "values": {"band_gap_eV": 4.78, "gap_type": "between opposite spins", "valence_top_at": "zone-boundary point k = (0.5, 0, 0)", "conduction_bottom_at": "near k = (0.57, 0.35, 0.08)", "least_direct_gap_eV": 4.86, "least_direct_gap_at": "near k = (0.53, 0.11, 0.18)", "sizes_of_the_largest_moments_within_atomic_spheres_μB": {"Mn": 4.26}}, "ground_state": {"method": "r²SCAN+U", "program": "our DFT code", "energy_above_hull_meV_per_atom": 0, "band_gap_eV": 3.77, "magnetic_order_without_4f_moments": "ferromagnetic", "kind_of_order_is_decided_in_this_method": false}, "notes_on_the_results": {"notes": ["The valence top is in the majority spin, and the conduction bottom in the other.", "The remaining notes are on the crystal's structure and ground state.", "The magnetic order is undecided, since the lowest states are too close to rank with confidence.", "The gap depends on the order: in r²SCAN+U and on the same k-points, another state, with opposed spins and no net moment, has a gap that is 0.06 eV wider."]}, "run_times": {"this_property": ["Our DFT code, HSE06 single point with band energies (22 atoms, 18 k-points, bands at 8 k-points, spin-polarised): 7.9 min on 16 vCPUs (AMD EPYC)."]}}